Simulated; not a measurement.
{"formula": "Ba3IrO6", "space_group": "Fm-3m", "property": "refractive index and optical absorption", "method": {"name": "r²SCAN by independent particles, moved to HSE06's gap, without excitons, local fields, phonons or spin–orbit coupling", "program": "dft", "known_error": "We have no test on magnets, and in our tests on 54 other crystals with direct gaps over 1.2 eV, it missed the refractive index measured below the gap by 3% on average."}, "notes": ["Spin–orbit coupling, which is left out, may change the gap and this spectrum.", "The onsets share the error of HSE06's gap. In our one test on a magnet of a 4d or 5d metal HSE06's gap was about 2 eV wider than the measured one, and in 44 magnetic insulators of 3d metals it missed by 0.7 eV on average.", "The remaining notes are on the crystal's structure and ground state.", "The magnetic orders were compared without spin–orbit coupling, which is strong on Ir, and can change which is lowest.", "r²SCAN can choose the wrong magnetic order, or give one to a crystal that really has none."], "caution": "Some of these results are doubtful; see the notes after them.", "values": {"refractive_index_at_long_wavelengths": 2.27, "electronic_permittivity": 5.16, "refractive_index_at_589_nm": 2.6, "abbe_number": null, "onset_of_direct_absorption_at_1_per_μm_eV": 2.38, "onset_above_band_gap_eV": 0.58, "onset_of_direct_absorption_at_10_per_μm_eV": 2.45, "direct_absorption_at_589_nm_per_μm": 0.25, "efficiency_of_an_ideal_solar_cell_0.5_μm_thick_by_direct_absorption_percent": 12.6}, "structure": {"cell": {"a": 8.804}, "sites": [["Ba", "4a", 0, 0, 0], ["Ba", "8c", 0.25, 0.25, 0.25], ["Ir", "4b", 0.5, 0.5, 0.5], ["O", "24e", 0.282, 0, 0]], "relaxed_in": "r²SCAN", "starting_structure": "a calculated one from the Open Quantum Materials Database"}, "ground_state": {"method": "r²SCAN", "program": "dft", "energy_above_hull_meV_per_atom": 47, "magnetic_order": "antiferromagnetic"}, "notes_on_the_results": {"notes": ["Every transition is moved up by 1.15 eV, which makes the least direct gap 1.95 eV, as in HSE06. The band gap in HSE06 is 1.80 eV, and without phonons nothing is absorbed between the two.", "The transition across r²SCAN's least direct gap is weak: its Kane energy 2|p|²/m is 0.02 eV, as a mean over polarisations. That is summed over the 2 transitions within about 0.03 eV of the lowest. The first transition at that point whose mean Kane energy is 1 eV or more lies 1.66 eV higher.", "Direct absorption that is under 1 per μm, but can still matter in a thick piece, begins at the least direct gap of 1.95 eV.", "The polarisations' onsets lie close together: their spread, from where one reaches 1 per μm to where all do, is 0.04 eV.", "Up to 9 eV, the mean ε₂, smoothed, has peaks of 6.2 at 2.6 eV, 8.0 at 4.0 eV, 1.3 at 5.0 eV and 8.3 at 7.5 eV.", "Light of 589 nm lies above the direct gap, so the index there is the real part of a complex one, which we haven't tested and which can change fast with the wavelength. The mean index rises by 0.7542 from 656 to 486 nm, for an Abbe number of 2.1, which doesn't count, since the crystal absorbs at or near those wavelengths.", "Sunlight (AM1.5G) offers 19.6 mA/cm² above the band gap of 1.80 eV, of which a film 500 nm thick on a mirror, with no reflection at its front, absorbs 9.3 by direct transitions. With only the radiative loss of a perfect absorber with that gap, a film's efficiency would be 12.6%. That is as uncertain as the absorption near the edge.", "The shift exceeds the gap that it corrects, so the strength of the absorption near the edge is uncertain. Where that absorption is strong, the index is uncertain too, even at long wavelengths. In a magnet one shift for all transitions is crude, and those within an ion's own shell, which colour many such crystals, are missing. Its magnetic order, with its orbitals, has less symmetry than the given structure, and so adds to any difference between polarisations. Domains, or warmth, would average that part out. If p, d or f levels of Ir form a band edge, spin–orbit coupling mixes them, which can brighten a weak or forbidden transition, though not one that parity forbids.", "The order of its spins splits polarisations that the given structure makes alike, so the spread of the onsets is unsure, and the birefringence may owe something to that order.", "The remaining notes are on the crystal's structure and ground state.", "The crystal lies 47 meV per atom above another structure of this formula, one from OQMD in space group C2/m.", "Without a U, the gap in r²SCAN of a compound with moments on an open d shell can be several times too narrow."]}, "run_times": {"this_property": ["HSE06 single point (20 atoms, 32 k-points, spin-polarised): 31 s on 16 vCPUs (AMD EPYC).", "r²SCAN single point with independent-particle optics, 2 runs (20 atoms, 108 k-points, spin-polarised): 18 s (1 k-point for the optics, 68 empty bands) and 6.4 min (109 empty bands) on 16 vCPUs (AMD EPYC).", "Together these used 1.9 vCPU-hours."]}}